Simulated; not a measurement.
{"formula": "Mg4NiO4(OH)2", "space_group": "P-3m1", "property": "relaxed structure and formation energy", "method": {"name": "r²SCAN+U+rVV10 (U = 2.4 eV on Ni)", "program": "dft", "known_error": "On oxides and halides with a U in our tests, it missed measured formation enthalpies by 0.03 eV per atom and volumes by 2% on average. Its competing phases and elements may have used any of our builds. Put on one zero, their energies agreed within 0.13 meV per atom in nine of ten, but about one magnetic run in fifty ended in another state."}, "notes": ["A learned potential took the relaxation's first steps, and DFT finished it. No distortion of lower symmetry was looked for, except any that an order of spins or orbitals brings, so the crystal may be unstable against one.", "The hull is built from a list of measured and predicted phases of these elements, in the same method. Most of those were relaxed by a learned potential and then loosely by DFT, which in a few left the potential's cell as it was.", "The energies of the metals with a U, and of O₂, F₂ and Cl₂, each have a shift that is fitted to measured formation enthalpies.", "A label such as Mg1 counts that element's sites, in the structure's order.", "Our list of phases has no other structure of this formula, so none was compared.", "In our tests on oxides of divalent Mn or Ni, the gap in r²SCAN with a U was mostly too narrow, by up to 1.8 eV.", "r²SCAN+U+rVV10 can choose the wrong magnetic order, or give one to a crystal that really has none."], "caution": "Some of these results are doubtful; see the notes after them.", "structure": {"cell": {"a": 3.003, "c": 14.472}, "sites": [["Mg", "2d", "1/3", "2/3", 0.1642], ["Mg", "2d", "1/3", "2/3", 0.6684], ["Ni", "1a", 0, 0, 0], ["O", "2c", 0, 0, 0.2478], ["O", "2d", "1/3", "2/3", 0.405], ["O", "2d", "1/3", "2/3", 0.9171], ["H", "2d", "1/3", "2/3", 0.4712]], "relaxed_in": "r²SCAN+U+rVV10 (U = 2.4 eV on Ni)", "before_relaxation": {"source": "a calculated one, made by putting other elements into a structure from the Materials Project or the Crystallography Open Database and relaxing it with the learned potential PET-OMat", "space_group": "P-3m1", "cell": {"a": 3.053, "c": 14.893}, "sites": [["Mg", "2d", "1/3", "2/3", 0.1614], ["Mg", "2d", "1/3", "2/3", 0.6744], ["Ni", "1a", 0, 0, 0], ["O", "2c", 0, 0, 0.2432], ["O", "2d", "1/3", "2/3", 0.397], ["O", "2d", "1/3", "2/3", 0.919], ["H", "2d", "1/3", "2/3", 0.4619]]}}, "values": {"formation_energy_eV_per_atom": -2.324, "energy_above_hull_meV_per_atom": 24, "band_gap_eV": 3.96, "gap_is_direct": false, "least_direct_gap_eV": 4.1, "density_g_per_cm3": 3.73, "volume_Å3_per_atom": 8.7, "magnetic_order": "ferromagnetic", "kind_of_order_is_decided_in_this_method": false, "net_moment_μB_per_formula_unit": 2.0, "dimensions_of_bonding": 2, "is_polar": false, "nearest_neighbours_Å": {"O–H": 0.96, "Mg–O": 2.03, "Ni–O": 2.11}, "neighbours": {"Mg1": "6 O (3 at 2.10 and 3 at 2.11 Å) [MgO₆ octahedron]", "Mg2": "6 O (3 at 2.03 and 3 at 2.12 Å) [MgO₆ octahedron, angles 87 to 95°]", "Ni": "6 O at 2.11 Å [NiO₆ octahedron]", "O1": "6 Mg (3 at 2.11 and 3 at 2.12 Å)", "O2": "1 H at 0.96 Å and 3 Mg at 2.03 Å", "O3": "3 Mg at 2.10 Å and 3 Ni at 2.11 Å", "H": "1 O at 0.96 Å, facing 3 O at 2.49 Å (O–H···O 136°)"}, "shortest_distances_of_other_pairs_Å": {"Mg–Ni": 2.94, "Mg–Mg": 2.98, "Ni–Ni": 3.0}, "lowest_mixture_of_other_formulas": [{"formula": "Mg3NiO4", "space_group": "Pm-3m", "share_of_atoms": 0.615, "formation_energy_eV_per_atom": -2.609, "structure_is_from": "the Materials Project"}, {"formula": "Mg(OH)2", "space_group": "P-3m1", "share_of_atoms": 0.385, "formation_energy_eV_per_atom": -1.929, "structure_is_from": "the Materials Project"}], "energy_above_that_mixture_meV_per_atom": 24}, "notes_on_the_results": {"notes": ["Through its 6 O, Mg1 shares edges with 9 Mg and 3 Ni, and corners with 3 Mg (Mg–O–Mg 180°) and 3 Ni. Through its 6 O, Mg2 shares edges with 9 Mg, and corners with 3 Mg (Mg–O–Mg 180°). Through its 6 O, Ni shares edges with 6 Mg and 6 Ni, and corners with 6 Mg.", "The strongest bonds, judged by their lengths, form layers, and the shortest contact between those is H–H at 1.92 Å. Between atoms other than H it is O–O at 3.25 Å.", "The formation energy is relative to hcp Mg, Ni's fitted energy, O₂'s fitted energy and H₂ molecules.", "The magnetic order is undecided, since the lowest states are too close to rank with confidence.", "Occupations of the d shells' natural orbitals, out of 1 for each spin, with U = 2.4 eV on Ni: Ni, majority 1.00 × 5 and minority 1.00 × 3, 0.15 × 2.", "The band gap runs from the top of the valence bands at A in the majority spin to the bottom of the conduction bands at a point near k = (0.18, 0.01, 0.35) in the other. The least direct gap within one spin lies at Γ. Here k is in the reciprocal axes of the conventional cell."]}, "run_times": {"relaxation_and_ground_state": ["r²SCAN+U+rVV10 single point, 9 runs: from 7 s (13 atoms, 98 k-points, light settings) to 30 s (52 atoms, 24 k-points, spin-polarised, light settings) on 4 vCPUs, summing to 2.2 min.", "r²SCAN+U+rVV10 relaxation, 3 runs (13 atoms, spin-polarised): from 14 s (450 k-points, 2 steps) to 38 s (432 k-points, 2 steps) on 4 vCPUs, summing to 81 s.", "r²SCAN+U+rVV10 relaxation (26 atoms, 225 k-points, spin-polarised, 2 steps): 7 s on 16 vCPUs (AMD EPYC 9R45).", "r²SCAN+U+rVV10 single point with band energies, 3 runs (13 atoms, 450 k-points, spin-polarised): from 15 s (bands at 33 k-points) to 31 s (bands at 21 k-points) on 4 vCPUs, summing to 74 s.", "Together these used 21 vCPU-minutes."]}}